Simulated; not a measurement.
{"formula": "Ba3Er2O5Cl2", "space_group": "I4/mmm", "property": "surface energy and band edges", "of": {"face": "(0 0 1)", "termination": "Cl, with Ba at 1.08 Å beneath it as cut"}, "method": {"name": "r²SCAN on a slab, with HSE06 for the band edges that are marked so", "program": "our DFT code", "known_error": "In our tests on ten faces, ionisation energies were on average 0.4 eV off in HSE06 and 0.8 in r²SCAN, and up to 1.1 and 1.7 too low (MgO), and seven faces' affinities 0.3 and 0.4 eV off on average, and up to 0.9 and 1.2; the surface energy is untested."}, "notes": ["The cut breaks 10.4 Ba–Cl (3.33 Å) bonds per nm², for the two new faces together.", "The band edges leave out the 4f levels of Er, which may really lie in the gap and set the ionisation energy or the affinity.", "The slab is bare and stoichiometric. A learned potential (PET-OMat) chose its cut and starting positions, from which r²SCAN relaxed it, with its middle held. A reconstruction may have been missed.", "The remaining notes are on the crystal's structure and ground state.", "Er is calculated as trivalent, with its 4f electrons held in the core, so their moment and levels are left out. Its PAW file is pslibrary's, regenerated with an added f projector that was set by agreement with VASP.", "The gap in r²SCAN is usually too narrow, but the 4f levels that are left out, above all Pr's and Tb's, can really lie inside a wide gap, and make the real one narrower still."], "structure": {"cell": {"a": 4.386, "c": 24.819}, "sites": [["Ba", "2a", 0, 0, 0], ["Ba", "4e", 0, 0, 0.1612], ["Er", "4e", 0, 0, 0.4154], ["O", "2b", 0, 0, 0.5], ["O", "8g", 0, 0.5, 0.0956], ["Cl", "4e", 0, 0, 0.2954]], "relaxed_in": "r²SCAN", "starting_structure": "a calculated one from the Open Quantum Materials Database", "slab": {"atoms": 24, "thickness_A": 24.8, "surface_cell": {"a": 4.39, "b": 4.39, "gamma": 90.0}}}, "values": {"surface_energy_J_per_m2": 0.17, "ionisation_energy_eV": 5.75, "electron_affinity_eV": 1.52, "ionisation_energy_hse06_eV": 6.47, "electron_affinity_hse06_eV": 1.26, "gap_at_face_eV": 4.23, "tensile_surface_stress_averaged_over_directions_N_per_m": 0.4, "outer_atoms_move_out_from_slab_middle_A": {"Cl": 0.0}}, "ground_state": {"method": "r²SCAN", "program": "our DFT code", "energy_above_hull_meV_per_atom": 0, "magnetic_order_without_4f_moments": "none"}, "run_times": {"this_property": ["The learned potential PET-OMat, first guess at the structure, which DFT may not use (12 atoms): 8 s on 4 vCPUs (AMD EPYC).", "The learned potential PET-OMat, screening and relaxations of candidate slabs (at most 128 atoms, 12 faces): 7.5 min on 16 vCPUs (AMD EPYC).", "Our DFT code, r²SCAN relaxation in a fixed cell (12 atoms, 16 k-points, cell with vacuum, 4 steps): 20 s on 4 vCPUs (Intel Xeon).", "Our DFT code, r²SCAN relaxation in a fixed cell (24 atoms, 16 k-points, cell with vacuum, 2 steps): 7 s on 16 vCPUs (AMD EPYC).", "Our DFT code, r²SCAN single point, 4 runs: from 10 s (12 atoms, 9 k-points, cell with vacuum) to 31 s (24 atoms, 25 k-points, cell with vacuum) on 4 vCPUs (Intel Xeon), summing to 70 s.", "Our DFT code, r²SCAN single point with band energies (24 atoms, 25 k-points, bands at 23 k-points, cell with vacuum): 27 s on 16 vCPUs (Intel Xeon).", "Our DFT code, r²SCAN single point with band energies, 2 runs (12 atoms, bands at 1 k-point): 9 s (25 k-points) and 11 s (49 k-points) on 4 vCPUs (Intel Xeon).", "Our DFT code, HSE06 single point with band energies (12 atoms, 25 k-points, bands at 3 k-points): 53 s on 16 vCPUs (Intel Xeon).", "Our DFT code, HSE06 single point (12 atoms, 9 k-points, cell with vacuum): 47 s on 16 vCPUs (Intel Xeon).", "Together these used 2.7 vCPU-hours."]}}